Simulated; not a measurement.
{"formula": "Tl4NpTe4", "space_group": "C2/m", "property": "relaxed structure and formation energy", "method": {"name": "r²SCAN+rVV10", "program": "dft", "known_error": "On compounds of Pa to Cm in our tests, with or without rVV10, it missed over 50 measured formation enthalpies by 0.07 to 0.08 eV per atom and 147 volumes by 2.2% on average."}, "notes": ["A learned potential took the relaxation's first steps, and DFT finished it. No distortion of lower symmetry was looked for, except any that an order of spins or orbitals brings, so the crystal may be unstable against one.", "The values with spin–orbit coupling rest on a further run, with no atom moved and the spins started along c. All the others leave it out. With Pa to Cm we haven't tested the coupling's effect on the formation energy against measurement, and it can differ much between functionals and between programs.", "The hull is built from a list of measured and predicted phases of these elements, in the same method. Most of those were relaxed by a learned potential and then loosely by DFT, which in a few left the potential's cell as it was.", "In our tests the cohesive energies of Th to Cm missed by up to 1 eV per atom.", "Without spin–orbit coupling, which lowers free atoms of Tl, Pb, Bi and Po, the cohesive energy is too high.", "A label such as Tl1 counts that element's sites, in the structure's order.", "The formation energy is relative to hcp Tl, α-Np and trigonal Te.", "Our list of phases has no other structure of this formula, so none was compared.", "A partly filled 5f shell has several states in r²SCAN, and a calculation can end in one that is up to 0.1 eV per atom above the lowest, with another gap and another ranking of the magnetic orders.", "The moments on neptunium are the spins alone, without the orbital moment, which opposes the spin and is usually as large or larger. The real moments on neptunium, and their order, may be quite different, or they may vanish.", "Neptunium has no stable isotope, so this crystal is radioactive.", "Its gap is called direct or indirect in the zone of the magnetic cell, which is twice as large as the crystal's primitive cell and folds its bands.", "With moments on an open 5f shell, the gap in r²SCAN+rVV10 was typically one to two thirds of HSE06's in our tests, both without spin–orbit coupling, which may narrow them.", "r²SCAN+rVV10 can choose the wrong magnetic order, or give one to a crystal that really has none."], "caution": "Some of these results are doubtful; see the notes after them.", "structure": {"cell": {"a": 14.787, "b": 4.533, "c": 10.919, "beta": 119.9}, "sites": [["Tl", "4i", 0.1869, 0, 0.7516], ["Tl", "4i", 0.4266, 0, 0.5967], ["Np", "2a", 0, 0, 0], ["Te", "4i", 0.1728, 0, 0.3042], ["Te", "4i", 0.3876, 0, 0.0635]], "relaxed_in": "r²SCAN+rVV10", "before_relaxation": {"source": "a guess, made by putting other elements into a known structure and scaling its cell", "space_group": "C2/m", "cell": {"a": 15.977, "b": 4.752, "c": 11.25, "beta": 118.66}, "sites": [["Tl", "4i", 0.2071, 0, 0.7771], ["Tl", "4i", 0.4128, 0, 0.5885], ["Np", "2a", 0, 0, 0], ["Te", "4i", 0.1726, 0, 0.3001], ["Te", "4i", 0.3989, 0, 0.0802]]}}, "values": {"formation_energy_eV_per_atom": -0.61, "energy_above_hull_meV_per_atom": 31, "cohesive_energy_eV_per_atom": 3.31, "band_gap_eV": 0.55, "gap_is_direct": false, "least_direct_gap_eV": 0.69, "density_g_per_cm3": 8.19, "volume_Å3_per_atom": 35.25, "magnetic_order": "antiferromagnetic", "kind_of_order_is_decided_in_this_method": false, "net_moment_μB_per_formula_unit": 0.0, "formation_energy_with_spin_orbit_eV_per_atom": -0.557, "band_gap_with_spin_orbit_eV": 0.51, "dimensions_of_bonding": 3, "is_polar": false, "nearest_neighbours_Å": {"Np–Te": 3.02, "Tl–Te": 3.17}, "neighbours": {"Tl1": "5 Te (1 at 3.21, 2 at 3.33 and 2 at 3.56 Å)", "Tl2": "4 Te (2 at 3.17, 1 at 3.34 and 1 at 3.51 Å) and 1 Tl at 3.71 Å [TlTe₄, all to one side, with angles of 81, 83, 91 and 158°]", "Np": "6 Te (2 at 3.02 and 4 at 3.09 Å) [NpTe₆ octahedron, angles 86 to 94°]", "Te1": "1 Np at 3.02 Å and 5 Tl (2 at 3.17, 2 at 3.33 and 1 at 3.51 Å)", "Te2": "2 Np at 3.09 Å and 4 Tl (1 at 3.21, 1 at 3.34 and 2 at 3.56 Å)"}, "lowest_mixture_of_other_formulas": [{"formula": "Tl9NpTe6", "space_group": "I4/m", "share_of_atoms": 0.778, "formation_energy_eV_per_atom": -0.52, "structure_is_by_analogy": true}, {"formula": "Np2Te5", "space_group": "Cmcm", "share_of_atoms": 0.194, "formation_energy_eV_per_atom": -1.069, "structure_is_by_analogy": true}, {"formula": "TlNpTe2", "space_group": "R-3m", "share_of_atoms": 0.028, "formation_energy_eV_per_atom": -1.017, "structure_is_from": "OQMD"}], "energy_above_that_mixture_meV_per_atom": 31}, "notes_on_the_results": {"notes": ["Through its 5 Te, Tl1 shares edges with 5 Tl and 3 Np, and corners with 7 Tl (Tl–Te–Tl 72 to 172°) and 2 Np. Through its 4 Te, Tl2 shares edges with 3 Tl and 2 Np, and corners with 9 Tl (Tl–Te–Tl 72 to 172°) and 1 Np. Through its 6 Te, Np shares edges with 10 Tl and 2 Np, and corners with 6 Tl.", "The magnetic order is undecided, since the states that were compared may fill their orbitals differently.", "An earlier run with moments ended about 16 meV per atom below the ground state that is given, in a state of the electrons that the final runs didn't find again. So the crystal's energy is probably too high by about that, and the differences between its magnetic orders are in doubt.", "Spin–orbit coupling changes the gap by at most a third, and on average narrows the direct gaps by under a third of the least one, so the bands are taken not to be inverted by it. Its band edges weren't searched for again with spin–orbit coupling, so its gap with that may be too wide."]}, "run_times": {"relaxation_and_ground_state": ["The learned potential PET-OMat, first guess at the structure, which DFT may not use (9 atoms): 7 s on 4 vCPUs (Intel Xeon).", "r²SCAN+rVV10 single point, 3 runs (9 atoms, spin-polarised): from 90 s (48 k-points, light settings) to 4.4 min (30 k-points) on 4 vCPUs (Intel Xeon), summing to 9.2 min.", "r²SCAN+rVV10 single point, 12 runs (spin-polarised): from 47 s (9 atoms, 108 k-points, light settings) to 8.8 min (9 atoms, 160 k-points) on 16 vCPUs (Intel Xeon), summing to 31 min.", "r²SCAN+rVV10 single point (18 atoms, 80 k-points, spin-polarised): 8.8 min on 32 vCPUs (Intel Xeon).", "r²SCAN+rVV10 relaxation, 4 runs (spin-polarised): from 6.8 min (9 atoms, 120 k-points, 9 steps) to 12 min (18 atoms, 36 k-points, 7 steps) on 16 vCPUs (Intel Xeon), summing to 35 min.", "r²SCAN+rVV10 relaxation, 3 runs (spin-polarised): from 5.3 min (9 atoms, 288 k-points, 2 steps) to 39 min (18 atoms, 36 k-points, 7 steps) on 32 vCPUs (Intel Xeon), summing to 57 min.", "r²SCAN+rVV10 relaxation, with its SCF unconverged (9 atoms, 288 k-points, spin-polarised, 3 steps): 11 min on 16 vCPUs (Intel Xeon).", "r²SCAN+rVV10 single point with band energies, 4 runs (18 atoms, spin-polarised): from 3.9 min (36 k-points, bands at 13 k-points) to 8.0 min (80 k-points, bands at 45 k-points) on 16 vCPUs (Intel Xeon), summing to 26 min.", "r²SCAN+rVV10+SOC single point with band energies (18 atoms, 36 k-points, bands at 13 k-points): 24 min on 16 vCPUs (Intel Xeon).", "Together these used 69 vCPU-hours."]}}